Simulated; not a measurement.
{"formula": "K2CaCdAs2", "space_group": "P-4m2", "property": "band gap", "method": {"name": "HSE06, without phonons or spin–orbit coupling, but for the values that name the coupling", "program": "dft", "known_error": "In our tests on 150 semiconductors to which it gave 1 to 4 eV, HSE06 missed the measured gap by 0.3 eV on average, and was up to about 1 eV too narrow in ionic ones."}, "notes": ["In our tests on 16 gaps under 4 eV, HSE06 with the coupling was 0.2 eV narrower than measured on average, and it can be 1 eV narrower in an ionic crystal."], "values": {"band_gap_eV": 1.38, "gap_type": "indirect, but nearly direct", "valence_top_at": "Z", "conduction_bottom_at": "Γ", "least_direct_gap_eV": 1.4, "least_direct_gap_at": "Γ", "band_gap_with_spin_orbit_eV": 1.31}, "structure": {"cell": {"a": 4.722, "c": 7.823}, "sites": [["K", "2g", 0, 0.5, 0.3606], ["Ca", "1a", 0, 0, 0], ["Cd", "1b", 0.5, 0.5, 0], ["As", "2g", 0, 0.5, 0.7934]], "relaxed_in": "r²SCAN+rVV10", "starting_structure": "a calculated one from the Open Quantum Materials Database"}, "ground_state": {"method": "r²SCAN+rVV10", "program": "dft", "energy_above_hull_meV_per_atom": 0, "band_gap_eV": 1.09, "magnetic_order": "none"}, "notes_on_the_results": {"notes": ["The gap with spin–orbit coupling is HSE06's, less the 0.07 eV that the coupling takes from the gap in r²SCAN on this structure."]}, "run_times": {"this_property": ["HSE06 single point with band energies (6 atoms, 108 k-points, bands at 3 k-points): 18 s on 16 vCPUs (Intel Xeon).", "r²SCAN single point, 2 runs (6 atoms): 10 s (75 k-points) and 21 s (216 k-points) on 4 vCPUs (Intel Xeon).", "r²SCAN single point with band energies, 2 runs (6 atoms, 75 k-points): 14 s (bands at 12 k-points) and 26 s (bands at 59 k-points) on 4 vCPUs (Intel Xeon).", "r²SCAN+SOC single point with band energies (6 atoms, 75 k-points, with a search for the band edges over many further k-points): 26 s on 16 vCPUs (AMD EPYC).", "Together these used 16 vCPU-minutes.", "Of these, the runs added for a study of the band edges with spin–orbit coupling (methods run: r²SCAN, r²SCAN+SOC) used 12 vCPU-minutes.", "A calculation may also rest on runs that weren't added for it."]}}